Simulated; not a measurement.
{"formula": "C16H14IN5", "space_group": "P2_1", "property": "effective masses", "method": {"name": "r²SCAN+rVV10 without spin–orbit coupling or phonons, as the bare bands' conductivity masses, averaged over each edge's carriers at 300 K", "program": "The DFT code and BoltzTraP2 26.3.1"}, "notes": ["A carrier's mass is the harmonic mean over directions.", "The distance to the next band is the least at one k-point, among the states within 0.1 eV of the edge.", "A density-of-states mass gives the effective density of states at 300 K, and can lie under the conductivity mass where a band isn't parabolic.", "Values are capped at 50 mₑ. A heavier mass is only rough, and the interpolation's noise can make it far too light.", "Coordinates of k are in the reciprocal axes of the conventional cell.", "The remaining notes are on the crystal's structure and ground state.", "In a crystal of molecules, the gap in r²SCAN+rVV10 was typically 35 to 45% narrower than by G₀W₀ in our tests."], "structure": {"cell": {"a": 8.216, "b": 8.382, "c": 11.369, "beta": 102.98}, "sites": [["C", "2a", 0.0166, -0.0002, 0.3965], ["C", "2a", 0.054, 0.0923, 0.2885], ["C", "2a", 0.0571, 0.2267, 0.693], ["C", "2a", 0.107, 0.3674, 0.6459], ["C", "2a", 0.1727, 0.1084, 0.7374], ["C", "2a", 0.2075, 0.4329, 0.1826], ["C", "2a", 0.2103, 0.1982, 0.3211], ["C", "2a", 0.2387, 0.5, 0.078], ["C", "2a", 0.2489, 0.2741, 0.2099], ["C", "2a", 0.2744, 0.3883, 0.644], ["C", "2a", 0.3124, 0.4126, 0], ["C", "2a", 0.3286, 0.9877, 0.4575], ["C", "2a", 0.325, 0.1859, 0.1332], ["C", "2a", 0.3403, 0.13, 0.7358], ["C", "2a", 0.3565, 0.2548, 0.0296], ["C", "2a", 0.3907, 0.2701, 0.6893], ["H", "2a", 0.0328, 0.5822, 0.5456], ["H", "2a", 0.0547, 0.6657, 0.7494], ["H", "2a", 0.0735, 0.7111, 0.3056], ["H", "2a", 0.0704, 0.0071, 0.219], ["H", "2a", 0.1334, -0.0012, 0.7735], ["H", "2a", 0.1535, 0.5029, 0.2441], ["H", "2a", 0.1901, 0.2926, 0.3835], ["H", "2a", 0.3129, 0.4971, 0.6065], ["H", "2a", 0.3362, 0.4651, 0.9184], ["H", "2a", 0.3615, 0.0633, 0.1558], ["H", "2a", 0.4304, 0.0371, 0.7695], ["H", "2a", 0.416, 0.186, 0.9705], ["H", "2a", 0.4671, 0.1498, 0.3909], ["H", "2a", 0.5207, 0.2869, 0.6867], ["N", "2a", 0.1756, 0.9376, 0.4652], ["N", "2a", 0.1943, 0.8193, 0.5484], ["N", "2a", 0.3529, 0.8015, 0.587], ["N", "2a", 0.3519, 0.099, 0.3784], ["N", "2a", 0.4424, 0.9035, 0.5343], ["I", "2a", 0.1767, 0.7413, 0.0389]], "relaxed_in": "r²SCAN+rVV10", "starting_structure": "a measured one from the Crystallography Open Database"}, "values": {"electron_mass_mₑ": 7.8, "electron_masses_by_direction_mₑ": {"along b": 5.2, "at 3° from a": 5.9, "at 3° from the normal to the ab plane": "over 50"}, "electron_density_of_states_mass_mₑ": 10, "effective_density_of_conduction_states_at_300_K_per_cm3": 8.3e+20, "conduction_bottom_at": "near k = (0.04, 0.28, 0.06)", "distance_to_the_next_conduction_band_eV": 0.0, "hole_mass_mₑ": 11, "hole_masses_by_direction_mₑ": {"along b": 6.7, "at 4° from a": 9.4, "at 4° from the normal to the ab plane": 41}, "hole_density_of_states_mass_mₑ": 6.7, "effective_density_of_valence_states_at_300_K_per_cm3": 4.4e+20, "valence_top_at": "zone-boundary point k = (0.5, 0, −0.5)", "distance_to_the_next_valence_band_eV": 0.0}, "ground_state": {"method": "r²SCAN+rVV10", "program": "dft", "energy_above_hull_meV_per_atom": 271, "magnetic_order": "none"}, "notes_on_the_results": {"notes": ["Electrons, whose edge lies at a point near k = (0.04, 0.28, 0.06): 5.22 mₑ along b, 5.86 at 3° from a and 50 at 3° from the normal to the ab plane, with a harmonic mean of 7.85. Their density-of-states mass, with all bands and valleys, is 10.3 mₑ. At the edge's own wavevector, the next band lies 0.08 eV higher. Among the states within 0.1 eV of the edge, that vertical distance falls to zero.", "The remaining notes are on the crystal's structure and ground state.", "Its volume ends 6% smaller than in the measured structure from which it began. The calculation leaves out thermal and zero-point expansion."], "on_the_method": {"known_error": "We have no test on crystals of molecules or on bands as narrow as its electrons' and holes', whose masses depend strongly on the functional, and whose real carriers often hop as small polarons."}}, "run_times": {"this_property": ["r²SCAN+rVV10 single point with band energies, 6 runs (72 atoms, 12 k-points): from 18 s (bands at 1 k-point) to 5.0 min (bands at 320 k-points) on 16 vCPUs, summing to 12 min.", "BoltzTraP2, band interpolation and Boltzmann transport (72 atoms, 10 bands, 374 irreducible k-points): 3 s on 4 vCPUs (AMD EPYC).", "Together these used 3.3 vCPU-hours."]}}